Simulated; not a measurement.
{"formula": "W3MoSe4S4", "space_group": "P-6m2", "property": "refractive index and optical absorption", "method": {"name": "r²SCAN with spin–orbit coupling, by independent particles, with the shift that would give HSE06's gap without the coupling, and without excitons, local fields or phonons", "program": "dft", "known_error": "In our tests it missed 15 measured gaps of compounds of Tl, Pb or Bi by 0.4 eV on average, mostly too low, and eight refractive indices were 4% too high."}, "notes": ["Each transition is smeared by 0.1 eV, which limits how well an onset is placed.", "Local fields would lower the index and the absorption most for light polarised perpendicular to its layers. In our tests on four layered semiconductors, that index less the one within the layers was 0.2 to 0.6 too high, so a large birefringence may be half the real one, and a small one many times too small or of the wrong sign.", "The onsets share the error of HSE06's gap. In our tests on 150 semiconductors to which it gave 1 to 4 eV, HSE06 missed the measured gap by 0.3 eV on average, and was up to about 1 eV too narrow in ionic ones.", "The remaining notes are on the crystal's structure and ground state.", "With spin–orbit coupling a gap in r²SCAN+rVV10 is usually too narrow, so it needn't be nearer the real one than the gap without."], "caution": "Some of these results are doubtful; see the notes after them.", "values": {"refractive_index_at_long_wavelengths": 3.45, "electronic_permittivity": 11.9, "refractive_index_at_589_nm": 4.25, "refractive_index_at_589_nm_by_polarisation": {"across c": 4.69, "along c": 3.21}, "birefringence_at_long_wavelengths": 0.733, "birefringence_at_589_nm": 1.479, "abbe_number": null, "onset_of_direct_absorption_at_1_per_μm_eV": 1.74, "onset_above_band_gap_eV": 0.72, "onset_of_direct_absorption_at_10_per_μm_eV": 2.23, "direct_absorption_at_589_nm_per_μm": 6.8, "efficiency_of_an_ideal_solar_cell_0.5_μm_thick_by_direct_absorption_percent": 15.2}, "structure": {"cell": {"a": 3.232, "c": 25.639}, "sites": [["W", "1a", 0, 0, 0], ["W", "2h", "1/3", "2/3", 0.2501], ["Mo", "1b", 0, 0, 0.5], ["Se", "2h", "1/3", "2/3", 0.0659], ["Se", "2h", "1/3", "2/3", 0.4344], ["S", "2g", 0, 0, 0.19], ["S", "2g", 0, 0, 0.3103]], "relaxed_in": "r²SCAN+rVV10", "starting_structure": "a calculated one from the Alexandria database"}, "ground_state": {"method": "r²SCAN+rVV10", "program": "dft", "energy_above_hull_meV_per_atom": 14, "magnetic_order": "none"}, "notes_on_the_results": {"notes": ["Every transition is moved up by 0.29 eV, which without the coupling would make the least direct gap 1.27 eV, as in HSE06. The coupling narrows r²SCAN's least direct gap by 0.26 eV, to 0.72 eV, which the shift makes 1.02 eV. The band gap is taken as 1.02 eV too, since the change in r²SCAN's would leave the one in HSE06 at 1.06 eV, above that direct gap.", "Direct absorption that is under 1 per μm, but can still matter in a thick piece, begins at the least direct gap of 1.02 eV.", "Some polarisation reaches 1 per μm at 1.72 eV, and at 2.42 eV all of them do, a spread of 0.70 eV. By axis, it is first reached at 1.72 eV across c and 2.42 eV along c.", "Up to 8 eV, the mean ε₂, smoothed, has peaks of 14 at 3.7 eV and 13 at 5.6 eV.", "Light of 589 nm lies above the direct gap, so the index there is the real part of a complex one, which we haven't tested and which can change fast with the wavelength. The mean index rises by 0.3150 from 656 to 486 nm, for an Abbe number of 10.3, which doesn't count, since the crystal absorbs at or near those wavelengths.", "Sunlight (AM1.5G) offers 47.2 mA/cm² above the band gap of 1.02 eV, of which a film 500 nm thick on a mirror, with no reflection at its front, absorbs 23.2. With only the radiative loss of a perfect absorber with that gap, a film's efficiency would be 15.2%.", "Without the coupling, by the same functional and shift, absorption would reach 1 per μm at 1.95 eV, which is 0.74 eV above its band gap of 1.21 eV; the spread between polarisations would be 0.65 eV; at 589 nm the absorption would be 7.5 per μm and the index 4.31; a film's efficiency would be 14.5%.", "The remaining notes are on the crystal's structure and ground state.", "The crystal's relaxation began in space group P3m1 with 12 atoms in the primitive cell, and ended within 0.03 Å of the higher symmetry of space group P-6m2.", "At its size, the gap in r²SCAN+rVV10 is typically 20 to 40% too narrow, by our tests, and can be under half the real one."]}, "run_times": {"this_property": ["r²SCAN single point, 2 runs (12 atoms): 10 s (49 k-points) and 26 s (288 k-points) on 4 vCPUs (AMD EPYC).", "r²SCAN single point with band energies (12 atoms, 200 k-points, bands at 91 k-points): 18 s on 16 vCPUs (AMD EPYC).", "r²SCAN single point with band energies (12 atoms, 200 k-points, bands at 12 k-points): 26 s on 4 vCPUs (AMD EPYC).", "HSE06 single point with band energies (12 atoms, 162 k-points, bands at 1 k-point): 96 s on 16 vCPUs (AMD EPYC).", "HSE06 single point (12 atoms, 162 k-points): 1.8 min on 16 vCPUs (AMD EPYC).", "r²SCAN+SOC single point with band energies (12 atoms, 162 k-points, with a search for the band edges over many further k-points): 22 s on 16 vCPUs (AMD EPYC).", "r²SCAN+SOC single point with independent-particle optics (12 atoms, 242 k-points, 15,488-point k-mesh for the optics, 132 empty bands): 97 min on 32 vCPUs (Intel Xeon).", "r²SCAN single point with independent-particle optics (12 atoms, 242 k-points, 15,488-point k-mesh for the optics, 66 empty bands): 10 min on 16 vCPUs (AMD EPYC).", "r²SCAN single point with independent-particle optics (12 atoms, 242 k-points, 66 empty bands): 15 min on 4 vCPUs (AMD EPYC).", "Together these used 56 vCPU-hours."]}}